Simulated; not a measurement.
{"formula": "La2Au3In", "space_group": "Fmmm", "property": "Mössbauer parameters", "of": {"nucleus": "197Au"}, "method": {"name": "r²SCAN", "program": "dft", "known_error": "Those of linear gold(I) were 11 to 38% too small, and those of square-planar gold(III) up to 1.9 mm/s off, most of all where the measured one is near zero."}, "notes": ["Spin–orbit coupling is left out, which can move the gradients at and beside Au and In. In our tests it moved some heavy elements' by next to nothing, and Bi's in Bi₂Se₃ by over half.", "The line was fitted to shifts from −1.47 to +2.45 mm/s, so one outside that range may be further off."], "structure": {"cell": {"a": 7.405, "b": 9.637, "c": 16.72}, "sites": [["La", "8f", 0.25, 0.25, 0.25], ["La", "8g", 0.2379, 0, 0], ["Au", "8i", 0, 0, 0.1685], ["Au", "16m", 0, 0.2471, 0.4164], ["In", "8i", 0, 0, 0.3342]], "relaxed_in": "r²SCAN", "starting_structure": "a calculated one from the Alexandria database"}, "values": {"sites": {"Au1": {"isomer_shift_mm_per_s": null, "quadrupole_splitting_mm_per_s": 3.28, "Vzz_1e21_V_per_m2": 30.7, "asymmetry": 0.18, "Vzz_axis": "along a"}, "Au2": {"isomer_shift_mm_per_s": null, "quadrupole_splitting_mm_per_s": 4.51, "Vzz_1e21_V_per_m2": 42.3, "asymmetry": 0.17, "Vzz_axis": "along a"}}}, "ground_state": {"method": "r²SCAN", "program": "dft", "energy_above_hull_meV_per_atom": 41, "magnetic_order": "none"}, "notes_on_the_results": {"notes": ["The parameters are for atoms at rest. Velocities are for the γ ray of 77.3 keV. The splitting has the sign of eQVzz, for the ground level's tabulated quadrupole moment Q of +547 mb (Stone, IAEA, INDC(NDS)-0833, 2021). A site's number counts its element's sites in the structure's order.", "At Au1 the isomer shift comes out as +4.56 mm/s.", "At Au2 the isomer shift comes out as +4.71 mm/s.", "By Löwdin's projections in the DFT code, Au1's d orbitals hold 9.61 electrons, and dxy + dx²−y² − (dxz + dyz)/2 − dz² is −0.02, with z along the axis of Vzz; Au2's d orbitals hold 9.63 electrons, and dxy + dx²−y² − (dxz + dyz)/2 − dz² is −0.04, with z along the axis of Vzz. These counts move charge from anions to cations, so they compare only between sites with like neighbours, and to about 0.03 electron. A positive imbalance makes Vzz more positive, but uneven p orbitals, which aren't counted, often outweigh it.", "The isomer shift is against a source in Pt, from the density at the nucleus by a straight line that is fitted to the measured shifts of 12 sites. It misses those by nearly a fifth of their range, so the shift isn't given as a value."]}, "run_times": {"this_property": ["r²SCAN single point with electric field gradients (12 atoms, 720 k-points): 84 s on 4 vCPUs (Intel Xeon).", "r²SCAN single point with electric field gradients on a coarser k-mesh as a check (12 atoms, 300 k-points): 42 s on 4 vCPUs (Intel Xeon).", "r²SCAN single point (12 atoms, 300 k-points): 29 s on 16 vCPUs (Intel Xeon).", "Together these used 16 vCPU-minutes."]}}